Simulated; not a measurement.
{"what": "Modifying a surface, as before an etch: OH replaced by F, on a rearranged form of amorphous SiO₂ with OH", "coverage": "6 exchanges in the cell, which is 4.1 per nm²", "series": "The coverage changes, through 1, 2, 4 and 6 in the cell.", "method": "Plane-wave PAW DFT in our DFT code, with a smooth cutoff centred on 570 eV, a Γ-centred 2×2 mesh, a dipole correction, and Gaussian smearing of 0.02 eV, extrapolated to zero. Slabs and gases were relaxed in r²SCAN+rVV10. RPBE, rev-vdW-DF2 and HSE06 are single points on the r²SCAN+rVV10 structures and lattice, and of those only rev-vdW-DF2 has dispersion. The cell keeps the untreated lattice, so a modified layer can be strained. Energies have no zero-point, thermal or spin–orbit terms, and none is a barrier. Each slab's energy had a search for lower electronic states, spin-polarised ones included (a lighter one in HSE06). Each gas is the lowest of a few shapes, in each functional's own lowest spin, which needn't be the measured ground state.", "starting_surface": "H₁₂O₆₀Si₂₉, over 145.1 Å². The slab was cut from a glass that the learned potential PET-MAD-S 1.6 quenched from the melt, and that r²SCAN+rVV10 relaxed to zero stress. Its lower part is held, and the cut bonds there are capped with H or OH. That potential chose which silanols to condense, and annealed the top, and r²SCAN+rVV10 then chose among several forms. This is one patch of 1.5 nm² of one glass, whose sites differ from each other and from other patches'. It has strained small rings, and hollows about 5 Å deep. All that, and any count in its name, describes the surface as it was first made. A further search with nothing added, on learned potentials and then in DFT, found a rearranged form, which is the start here. Its energy against the first, in eV a cell, is -1.62 in r²SCAN+rVV10, -2.00 in RPBE and -1.62 in rev-vdW-DF2. Back bonds broken: 3 Si–O. New ones: 2 Si–O. Atoms other than H, N, O, S and halogens that lie over 1.2 Å from the first places that they best match: 4 Si (up to 2.2 Å). Its top, from which heights count, lies 0.6 Å above the first form's. A real surface needn't have this form.", "search": "Basin hopping with short anneals, on the learned potentials PET-MAD-XS and PET-MAD-S (1.6), which have no spin, tried 6,371 structures, with the added atoms on the surface, in its bonds and beneath it. From the lowest, 200 more were tried on another learned potential. The lowest from a search that began on the surface as it was first made was a start and a candidate too. The lowest structures from other starting surfaces and with other added elements were also tried here, first on a learned potential. The surface's own atoms could move, but none was added or lost beyond the exchange, which fixes only the net composition. A structure didn't count if a molecule had come off (but for a hydride that hydrogen bonds hold), if two like added atoms had bonded, if one lay among the held atoms, or if it stood over 6 Å above the starting top. DFT calculated 18 of them and relaxed 11, with PET-MAD-S choosing the optimiser's steps. The lowest in this cell needn't be the real surface's form, nor one that it can reach.", "known_errors": "This surface's values haven't been checked against measurements. On elemental metals, r²SCAN+rVV10 overbound 14 measured adatoms by a mean 12% of their bonds (0.41 eV), and RPBE erred by 5%. Against nine measured enthalpies of reactions among main-group gases, the bare electronic energies were off by a mean 2% (0.16 eV) in r²SCAN+rVV10, 8% in RPBE, 5% in rev-vdW-DF2 and 2% in HSE06. Against four of tungsten's fluorides, which also lack spin–orbit coupling, r²SCAN+rVV10 overbound by a mean 7% (0.9 eV). Removal energies haven't been checked against measurements, and aren't etch rates. They can jump by several eV between coverages, with how well the hole heals. Of about 1,600 whose remaining atoms another calculation also reached, a fifth were over 10% lower with the rest in its lowest known form. RPBE's removal energies can be far below the others'. In one test each on Si, TiN and HfO₂, relaxing the slabs in RPBE at its own volume raised them by 1, 5 and 19% (up to 0.65 eV), which closed under a fifth of that difference. A second search, twice as hard and from another seed, ended over 0.05 eV a cell above or below the first in 3 of 78 plain overlayers, and in 33 of 76 rebuilt layers. Those 33 differed by a median 3% of the mean reaction energy (0.04 eV), and four by over 10%. On the same structures and one k-point, VASP differed from our DFT code by a mean 0.7% in both 173 reaction energies (0.01 eV) and 100 removal energies (0.03 eV). Lower structures can still have been missed. A rebuilt layer's shift of levels depends on the structure that its search ended in, which all the methods share. In 76 such layers a second search moved it by a mean 22% (0.24 eV) in r²SCAN+rVV10, and by up to 2 eV, with a change of sign. It moved 78 plain overlayers' shifts by a mean 4%, and seven of those by 0.05 to 0.5 eV.", "lowest_structure_in_r²SCAN+rVV10": "Back bonds broken in the cell, besides those of the atoms that were exchanged: 1. Added atoms that lie beneath a neighbour: 0. Atoms other than H, N, O, S and halogens that lie over 1.2 Å from the starting places that they best match: 3 Si (up to 1.8 Å). New bonds among the surface's own atoms: 1 Si–O. New bonds to the starting surface's terminal groups aren't counted, though those can take part. A structure with no broken back bond, and no added atom beneath a neighbour, is within 0.01 eV for each added atom, which is too near to rank.", "reaction_energies_eV (negative is downhill)": [{"reaction": "OH(surface) + HF(g) → F(surface) + H₂O(g)", "mean_from_the_starting_surface": {"r²SCAN+rVV10": -0.34, "RPBE": -0.34, "rev-vdW-DF2": -0.3, "HSE06": -0.34}, "methods_on_its_sign": "they agree", "mean_from_4_to_6_in_the_cell": {"r²SCAN+rVV10": -0.3, "RPBE": -0.22, "rev-vdW-DF2": -0.24, "HSE06": -0.28}}, {"reaction": "OH(surface) + 1/2 F₂(g) → F(surface) + 1/2 O₂(g) + 1/2 H₂(g)", "mean_from_the_starting_surface": {"r²SCAN+rVV10": -0.67, "RPBE": -0.68, "rev-vdW-DF2": -0.58, "HSE06": -0.63}, "methods_on_its_sign": "they agree"}], "taking_off_an_atom": {"about": "The energy to take one atom of the surface into the gas, alone or with ligands from within 5 Å. PET-MAD-S ranked up to 12 unlike atoms that have enough within that reach, mostly with only their own and the nearest others, and DFT relaxed what the easiest of those left behind. That had no further search, so each value is an upper bound on its reaction's energy in this cell. A lone atom was taken from a modified site. Bonds and moves are net changes, since a like atom can drop into the hole. Only these products were tried.", "from_this_surface": [{"leaves_as": "SiF₄(g)", "its_unpaired_electrons_in_r²SCAN+rVV10": 0, "energy_eV": {"r²SCAN+rVV10": 8.7, "RPBE": 7.18, "rev-vdW-DF2": 7.97, "HSE06": 8.32}, "methods_on_the_sign": "they agree", "bonds_cut": {"Si–O": 3, "Si–F": 3}, "net_bonds_gained_by_the_rest": {"Si–O": 3}, "its_ligands": "It had 1 of its 4 ligands, and took 3 from other atoms.", "atoms_tried": 3, "largest_move_of_the_rest_Å": 4.77, "with_the_rest_in_its_lowest_known_form": {"about": "Another calculation reached a lower structure of the remaining atoms, by taking SiF₄ off the surface with OH replaced by F (6 in the cell), in another structure of that surface. Getting there from this one may take several hops, which weren't calculated.", "energy_eV": {"r²SCAN+rVV10": 7.51, "RPBE": 6.15, "rev-vdW-DF2": 6.85, "HSE06": 7.21}}}]}, "the_modified_layer": {"about": "All in r²SCAN+rVV10, as means over each group. For the surface's own atoms, two numbers are the values before and after the modification. Bonds are judged by distance. A back bond joins two of the starting surface's atoms, other than H and terminal groups, and counts as broken once it's 25% longer or another atom has gone into it. ICOHP (more negative for a stronger covalent bond, and not a bond energy) and the bond order ICOBI come from our DFT code's own, still provisional projection, and compare only between bonds of the same elements. Bader's charges are left out where their basins are in doubt. Löwdin's depend on the projection, and show only trends.", "added_atoms": [{"atoms": "6 F, bonded to 1 Si", "height_over_those_Å": 1.09, "Bader_charge_e": -0.86, "Löwdin_charge_e": -0.47, "F–Si": {"length_Å": 1.567, "ICOHP_eV": -9.22, "ICOBI": 0.69}}], "lowest_and_highest_added_atom_over_the_starting_top_Å": [-2.55, -0.44], "mean_distance_to_the_nearest_like_added_atom_Å": {"F": 3.84}, "the_surface's_atoms": [{"atoms": "6 Si, bonded to 1 F of the added atoms", "rise_Å": -0.05, "Bader_charge_e": [3.35, 3.37], "change_of_Löwdin_charge_e": 0.09, "back_bonds_an_atom": {"before": 3.2, "kept": 2.7, "broken": 0.2, "lost_in_the_exchange": 0.3, "new": {"O": 0.2}}, "kept_back_bonds": {"to": "O", "length_Å": [1.627, 1.615], "ICOHP_eV": [-8.86, -9.02], "ICOBI": [0.748, 0.759]}}], "broken_back_bonds_in_the_cell": 1}, "levels_eV": {"about": "The edges are the highest filled and lowest empty levels on the mesh, from the vacuum over the top face. The whole slab's are often states of its untreated back, so the upper half's take only levels with a third or more of their weight above about the starting slab's middle, and can jump by 1 eV or more as a level crosses that share. They are a thin slab's, which may be surface states, and aren't the bulk's ionisation energy or electron affinity.", "edges": {"r²SCAN+rVV10": {"before": {"whole_slab": [-8.07, -1.61], "upper_half": [-8.07, -1.61]}, "after": {"whole_slab": [-9.01, -2.43], "upper_half": [-9.16, -2.43]}}, "HSE06": {"before": {"whole_slab": [-9.01, -1.45], "upper_half": [-9.01, -1.45]}, "after": {"whole_slab": [-9.99, -2.27], "upper_half": [-10.06, -1.75]}}}, "rise_of_the_vacuum_level_over_the_held_atoms'_potential": {"r²SCAN+rVV10": 0.94, "RPBE": 0.92, "rev-vdW-DF2": 0.92, "HSE06": 0.96}}, "other_structures": {"others_that_r²SCAN+rVV10_relaxed_to_within_0.01_to_0.2_eV_a_cell": 3, "some_with_other_sites_or_bonds (which needn't be the next lowest)": [{"r²SCAN+rVV10_energy_above_this_one_eV_a_cell": 0.05, "added_atoms": "6 F bonded to 1 Si. Broken bonds of the surface's own: 0."}]}, "structure": {"about": "Relaxed in r²SCAN+rVV10, in Cartesian Å, and without its 50 deepest atoms.", "cell": [[12.048, 0.0, 0.0], [-0.184, 12.041, 0.0], [0.0, 0.0, 30.0]], "added": ["F 2.34 6.59 12.71", "F 10.30 9.52 12.13", "F 6.76 2.73 11.99", "F 10.64 1.25 11.80", "F 5.33 8.39 11.37", "F 10.22 4.83 10.60"], "others": ["O 0.33 8.00 11.92", "Si 1.76 7.40 11.49", "Si 11.10 8.61 11.14", "O 2.77 8.60 11.12", "O 8.30 1.05 10.77", "O 4.33 10.71 10.75", "Si 6.92 1.92 10.66", "O 10.12 7.42 10.65", "Si 4.18 9.12 10.58", "O 5.61 0.99 10.48", "Si 9.89 0.99 10.45", "O 1.58 6.37 10.26", "O 11.63 9.46 9.88", "O 10.23 11.63 9.84", "Si 10.13 6.12 9.70", "Si 4.62 11.89 9.69", "O 6.95 2.97 9.42", "O 10.32 2.12 9.40", "O 3.38 0.35 9.10", "O 4.31 8.82 9.00", "Si 11.32 10.78 9.00", "O 8.70 6.01 8.92", "Si 1.02 6.04 8.79", "O 11.45 6.16 8.76", "O 0.66 11.54 8.73", "O 6.66 7.80 8.46", "O 5.55 11.36 8.46", "O 1.51 4.55 8.39", "Si 2.07 0.37 8.14", "O 8.06 10.41 8.12", "O 7.74 0.94 8.08", "O 1.57 1.91 8.05", "Si 7.43 2.52 7.94", "Si 8.00 7.07 7.92", "Si 10.22 2.47 7.83", "Si 5.22 8.20 7.83", "O 1.70 7.08 7.74", "Si 6.97 11.53 7.71", "O 9.21 8.11 7.68"]}, "beyond_DFT": {"method": "The RPA is exact exchange and the random-phase approximation's correlation on PBEsol's orbitals, in our DFT code, as single points without spin on the r²SCAN+rVV10 structures, and rSE adds renormalised single excitations. The slabs have one shifted k-point, or 2×2 where that needed a large correction, and 10 Å or more of vacuum, and the response a cutoff of 200 eV, with our DFT code's own corrections for the mesh and that cutoff. A 2×2 mesh moved three such energies by at most 2%, and six with large corrections by 1 to 22% (about 0.02 eV at most). 400 eV moved three on Si(100) by about 1%. These values haven't been checked against measurements.", "k_mesh": "1×1", "reaction": "OH(surface) + HF(g) → F(surface) + H₂O(g)", "mean_from_the_starting_surface_eV": {"RPA": -0.34, "RPA+rSE": -0.35}}, "run_times": ["r²SCAN+rVV10 relaxation of the starting surface in our DFT code, with other functionals' single points, 2 runs (101 atoms): 621 to 780 s each on 16 vCPUs (AMD EPYC).", "r²SCAN+rVV10 relaxations of a gas in our DFT code, with other functionals' single points, 6 runs (2 to 5 atoms): 29 to 1,851 s each on 8 vCPUs (AMD EPYC).", "r²SCAN+rVV10 relaxations with the treatment undone, in our DFT code (101 atoms): 941 s on 16 vCPUs (Intel Xeon).", "HSE06 single points in our DFT code, from r²SCAN+rVV10's states, 2 runs (95 to 101 atoms): 789 to 1,142 s each on 32 vCPUs (Intel Xeon).", "basin hopping on the learned potentials PET-MAD-XS and PET-MAD-S (1.6), 2 runs (95 atoms): 1,422 to 1,621 s each on 16 vCPUs (AMD EPYC, Intel Xeon).", "random changes to structures, with no calculation: 5 s on 4 vCPUs (AMD EPYC).", "relaxations with a learned potential, and not DFT, 3 runs (95 atoms): 1 to 21 s each on one shared H100.", "r²SCAN+rVV10 relaxations of a coverage's candidates in our DFT code, with other functionals' single points (95 atoms): 2,696 s on 16 vCPUs (AMD EPYC 9755).", "r²SCAN+rVV10 relaxations of the surfaces that products leave behind, in our DFT code, with other functionals' single points (90 atoms): 564 s on 16 vCPUs (AMD EPYC).", "the RPA on PBEsol's orbitals, in our DFT code, 3 runs (3 to 101 atoms): 14 to 71 s each on one H100.", "the RPA on PBEsol's orbitals, in our DFT code (2 atoms): 10 s on one H200."]}